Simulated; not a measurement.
{"reaction": "SnCl2(NCMe) → SnCl2 + MeCN", "what": "Loss of NCMe from (acetonitrile)dichlorotin as a neutral molecule, in the gas", "ligands": {"NCMe": "acetonitrile"}, "about": "Each species is calculated as one uncharged molecule in vacuum, in its lowest form found, whatever its form in a real solid, liquid or vapour. Molecules are chosen to fill series, and some have never been made.", "series": ["Loss of NCMe from MCl2(NCMe) as a neutral molecule, in the gas", "Loss of L from SnCl2L as a neutral molecule, in the gas"], "method": {"program": "The DFT code, in Gaussian basis sets, with all electrons and scalar relativity (X2C).", "structures": "Shapes, conformers and spins were searched with the learned potential OrbMol-v2. The lowest few of each spin were then relaxed in PBE0-D3(BJ), which also gave the harmonic vibrations. That used x2c-TZVPPall on C and H, and the energies' basis on other atoms.", "energies": "Single points on those structures, each with a search for lower electronic states, in x2c-TZVPPall (quadruple zeta from K on) with added diffuse functions, and with no counterpoise correction. Open shells are unrestricted, and so is a singlet where that lowers it. Each species has the spin that is lowest in ωB97M-V, which is the main method. ωB97M(2) is a double hybrid.", "CCSD(T)": "On restricted Hartree–Fock orbitals, in x2c-TZVPPall, plus MP2's change on going to x2c-QZVPPall with added diffuse functions. Hf to Hg instead have cc-pwCVTZ-PP and cc-pwCVQZ-PP, with core potentials. The valence is correlated, with any shells just under it, and the rest is frozen. It isn't extrapolated to a complete basis.", "thermal_terms": "An ideal gas at 1 bar, of rigid rotors with PBE0-D3(BJ)'s unscaled harmonic vibrations. The entropy of modes under about 100 cm⁻¹ is damped by Grimme's formula. Only one conformer counts, so entropies and free energies of floppy molecules are rough. All the methods share these terms, and the spin–orbit shift.", "charges_and_bond_orders": "Intrinsic charges and spin populations come from the DFT code's own form of intrinsic atomic orbitals, and bond orders are Wiberg–Mayer indices in similar orbitals.", "spin_orbit_coupling": "Its shift is that of self-consistent two-component PBE0, in a triple-zeta basis with spin–orbit core potentials on heavy atoms. A light degenerate radical has its first-order lowering instead, and a free F, Cl or Br atom has its hydride's shift plus that lowering (an atom's from the DFT code's built-in PBE atom)."}, "check_against_measurements": "This reaction counts as unchecked, as the check had too few cases like it. On 25 measured binding enthalpies of neutral ligands (mostly CO on transition metals, and amines and ethers on group 13), ωB97M-V is off by a mean of 13 kJ/mol (12%), and misses the marks that were set beforehand.", "check_of_the_search": "Of 139 random reactions that were searched again, with 2.5 times the effort and other random starts, 0 of 263 species and 2 of 32 saddles came out over 4 kJ/mol lower. The largest fall in a barrier was 41 kJ/mol (13%). The reaction enthalpies moved by a mean of 0.1 kJ/mol (0.04%). That leaves out 1 whose repeat hadn't ended.", "products_less_reactants": {"enthalpy_at_298_K_kJ_per_mol": {"ωB97M-V": 57.8, "PBE0-D3(BJ)": 57.4, "r²SCAN-D4": 59.6, "ωB97M(2)": 54.9, "CCSD(T)": 53.1}, "agreement": "The 5 values agree on its sign. They span 7 kJ/mol, or 11% of ωB97M-V's.", "its_parts_kJ_per_mol": {"ωB97M-V electronic energy": 62.7, "spin–orbit shift": -0.3, "PBE0-D3(BJ) zero-point energy": -2.5, "heating to 298 K": -2.2}, "PBE0-D3(BJ)_entropy_at_298_K_J_per_mol_K": 130, "ωB97M-V_Gibbs_energy_at_1_bar_kJ_per_mol": {"298 K": 19, "500 K": -10, "700 K": -39}, "D3(BJ)_dispersion's_part_of_PBE0's_value_kJ_per_mol": 12.0}, "the_broken_bond_in_PBE0-D3(BJ)": {"ligand": "NCMe", "distances_Å": {"Sn–N": 2.507}, "bond_order": 0.27, "relaxed_force_constant_N_per_m": 28, "ligand's_intrinsic_charge_e": 0.15, "ligand's_Bader_charge_e": 0.05, "electronic_energy_to_part_the_unrelaxed_fragments_kJ_per_mol": 67, "their_relaxation_afterwards_kJ_per_mol": {"the rest": -3, "the ligand": -1}}, "ceilings_on_the_rate": {"method": "A rough ceiling, as no path was searched: the equilibrium constant, times the rate at which the two products would rejoin if every collision of hard spheres 5 Å across did so, and at most kT/h. A barrier to rejoining, a change of spin or the need to line up makes the real rate lower, perhaps by powers of ten. It's the forward rate alone, in the high-pressure limit, so a small molecule at a reactor's pressure can be far slower, and a surface far faster. The rates aren't checked against measurements, and an error of 10 kJ/mol changes one 8-fold at 300 °C. The methods share their entropies, whose error can be tenfold too, and isn't in the spread.", "200 °C": {"log10_of_the_rate_per_s": {"ωB97M-V": 10.5, "PBE0-D3(BJ)": 10.6, "r²SCAN-D4": 10.3, "ωB97M(2)": 10.8, "CCSD(T)": 11.0}, "spread_across_methods_in_powers_of_ten": 0.7, "in_ωB97M-V": {"set_by": "the products' parting", "ΔH_kJ_per_mol": 55, "log10_of_the_prefactor_of_exp(−ΔH/RT)_per_s": 16.6}}, "300 °C": {"log10_of_the_rate_per_s": {"ωB97M-V": 11.7, "PBE0-D3(BJ)": 11.7, "r²SCAN-D4": 11.5, "ωB97M(2)": 11.9, "CCSD(T)": 12.1}, "spread_across_methods_in_powers_of_ten": 0.6, "in_ωB97M-V": {"set_by": "the products' parting", "ΔH_kJ_per_mol": 53, "log10_of_the_prefactor_of_exp(−ΔH/RT)_per_s": 16.5}}, "400 °C": {"log10_of_the_rate_per_s": {"ωB97M-V": 12.5, "PBE0-D3(BJ)": 12.5, "r²SCAN-D4": 12.3, "ωB97M(2)": 12.7, "CCSD(T)": 12.8}, "spread_across_methods_in_powers_of_ten": 0.5, "in_ωB97M-V": {"set_by": "the products' parting", "ΔH_kJ_per_mol": 52, "log10_of_the_prefactor_of_exp(−ΔH/RT)_per_s": 16.5}}}, "species": [{"species": "SnCl2(NCMe)", "name": "(acetonitrile)dichlorotin", "formula": "C2H3Cl2NSn", "spin": "singlet", "starts_relaxed": {"by the learned potential": 48, "by DFT, until clearly higher": 1}, "in_PBE0-D3(BJ)": {"bonds_to_the_centre": [{"ligand": "Cl", "count": 2, "distances_Å": {"Sn–Cl": 2.417}, "bond_order": 0.81, "relaxed_force_constant_N_per_m": 137, "ligand's_intrinsic_charge_e": -0.46}, {"ligand": "NCMe", "count": 1, "distances_Å": {"Sn–N": 2.507}, "bond_order": 0.27, "relaxed_force_constant_N_per_m": 28, "ligand's_intrinsic_charge_e": 0.15}], "angles_degrees": {"Cl–Sn–Cl": [96], "Cl–Sn–N": [88]}, "centre's_charge_e": {"intrinsic": 0.77, "Bader": 1.26}, "dipole_moment_D": 3.56, "highest_filled_level_eV": -7.4, "orbital_gap_eV": 5.46, "zero_point_energy_kJ_per_mol": 126.6, "entropy_at_298_K_J_per_mol_K": 418, "strongest_harmonic_infrared_bands_[cm⁻¹,km/mol]": [[172, 61], [305, 88], [329, 45], [1448, 25], [2359, 73]], "atoms_Å": "Sn 0.000 0.000 0.000; Cl -0.703 1.239 1.953; Cl 1.322 1.775 -0.951; C 2.972 1.338 2.554; C 2.484 0.179 1.858; N 2.036 -0.710 1.279; H 2.103 1.937 2.838; H 3.527 1.045 3.446; H 3.611 1.919 1.889"}}, {"species": "SnCl2", "name": "tin dichloride", "formula": "Cl2Sn", "spin": "singlet", "spins_tried": ["singlet", "triplet"], "starts_relaxed": {"by the learned potential": 14, "by DFT, until clearly higher": 6}, "in_PBE0-D3(BJ)": {"bonds_to_the_centre": [{"ligand": "Cl", "count": 2, "distances_Å": {"Sn–Cl": 2.364}, "bond_order": 0.95, "relaxed_force_constant_N_per_m": 193, "ligand's_intrinsic_charge_e": -0.39}], "angles_degrees": {"Cl–Sn–Cl": [98]}, "centre's_charge_e": {"intrinsic": 0.79, "Bader": 1.21}, "dipole_moment_D": 3.18, "highest_filled_level_eV": -8.05, "orbital_gap_eV": 4.89, "zero_point_energy_kJ_per_mol": 4.9, "entropy_at_298_K_J_per_mol_K": 305, "strongest_harmonic_infrared_bands_[cm⁻¹,km/mol]": [[120, 3], [339, 99], [357, 48]], "atoms_Å": "Sn 0.000 0.000 0.000; Cl -2.146 -0.925 0.359; Cl 0.854 -1.678 -1.430"}}, {"species": "MeCN", "name": "acetonitrile", "formula": "C2H3N", "smiles": "CC#N", "spin": "singlet"}], "run_times": ["search over shapes, conformers and spins, with the learned potential OrbMol-v2, 3 runs (3 to 9 atoms): 10 to 83 s each on 4 vCPUs (AMD EPYC, Intel Xeon).", "PBE0-D3(BJ) relaxations and vibrations, in the DFT code, 3 runs (3 to 9 atoms): 22 to 251 s each on 4 vCPUs (AMD EPYC).", "single points in four functionals, with PBE0's charges and bond orders, in the DFT code, 3 runs (3 to 9 atoms): 14 to 96 s each on 4 vCPUs (AMD EPYC).", "PBE0 single points without and with spin–orbit coupling, in the DFT code, 3 runs (3 to 9 atoms): 3 to 13 s each on 4 vCPUs (AMD EPYC).", "CCSD(T) in a triple-zeta basis, and MP2 in a quadruple-zeta one, in the DFT code (9 atoms): 54 s on 16 vCPUs (AMD EPYC).", "CCSD(T) in a triple-zeta basis, and MP2 in a quadruple-zeta one, in the DFT code (3 atoms): 8 s on 8 vCPUs (AMD EPYC).", "CCSD(T) in a triple-zeta basis, and MP2 in a quadruple-zeta one, in the DFT code (6 atoms): 6 s on 4 vCPUs (AMD EPYC).", "PBE0-D3(BJ) single points of the two unrelaxed fragments, in the DFT code (3 atoms): 6 s on 4 vCPUs (AMD EPYC)."]}